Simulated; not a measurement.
{"formula": "BaMgP2O7", "space_group": "P2_1/c", "property": "spin–orbit splittings at the band edges", "method": {"name": "r²SCAN with spin–orbit coupling", "program": "dft", "known_error": "In our tests on 11 semiconductors with no atom heavier than tellurium, r²SCAN's split-off energies were typically 5% under the measured ones (in Carrier and Wei, arXiv:cond-mat/0403409), while its gaps are usually too narrow, and its spin splittings have had only one test against measurement (Sakano et al., arXiv:1205.3005)."}, "notes": ["The bands, and so the gap, were made self-consistent with spin–orbit coupling, with no atom moved.", "The crystal has an inversion, which with time reversal keeps every level twofold, so no band's spins are split.", "The remaining notes are on the crystal's structure and ground state.", "The gap in r²SCAN is typically 20 to 30% too narrow, by our tests."], "structure": {"cell": {"a": 5.494, "b": 8.567, "c": 13.722, "beta": 112.14}, "sites": [["Ba", "4e", 0.0569, 0.3737, 0.2967], ["Mg", "4e", 0.3339, 0.1643, 0.1243], ["P", "4e", 0.3047, 0.6848, 0.5182], ["P", "4e", 0.3978, 0.5615, 0.1683], ["O", "4e", 0.0664, 0.655, 0.4189], ["O", "4e", 0.2543, 0.6423, 0.0554], ["O", "4e", 0.2934, 0.6353, 0.2471], ["O", "4e", 0.3094, 0.0978, 0.2917], ["O", "4e", 0.3266, 0.5774, 0.6095], ["O", "4e", 0.3244, 0.1084, 0.6531], ["O", "4e", 0.4385, 0.1888, 0.9997]], "relaxed_in": "r²SCAN", "starting_structure": "a measured one from the Crystallography Open Database"}, "values": {"r²SCAN_gap_without_the_coupling_eV": 6.18, "r²SCAN_gap_with_the_coupling_eV": 6.18, "valence_top_at": "Γ", "conduction_bottom_at": "Γ", "valence_spin_splitting_meV": 0, "valence_spin_splitting_coefficient_α_eV_Å": 0, "conduction_spin_splitting_meV": 0, "conduction_spin_splitting_coefficient_α_eV_Å": 0}, "ground_state": {"method": "r²SCAN", "program": "dft", "energy_above_hull_meV_per_atom": 0, "magnetic_order": "none"}, "notes_on_the_results": {"notes": ["Without the coupling, neither edge is a threefold level that lies clear of the other bands, so no split-off energy is given."]}, "run_times": {"this_property": ["r²SCAN+SOC single point with band energies (44 atoms, 20 k-points, with a search for the band edges over many further k-points): 37 s on 16 vCPUs (AMD EPYC)."]}}